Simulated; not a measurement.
{"formula": "Mo2B3", "space_group": "Cmcm", "property": "surface energy and work function", "of": {"face": "(0 1 0)", "termination": "Mo, with B at 0.58 Å beneath it as cut"}, "method": {"name": "r²SCAN on a slab", "program": "dft", "known_error": "In our r²SCAN tests, work functions were 0.2 eV too low on average and up to 0.7 (37 faces of 16 crystals), and five elements' mean surface energies within 21% of measurement; compounds' are untested."}, "notes": ["The surface stress is rough: in our test on one face of a metal, it went from 0.8 to 1.9 N/m with the mesh and the thickness.", "The cut breaks 40.9 Mo–Mo (2.92 Å) and 20.4 Mo–B (2.49 Å) bonds per nm², for the two new faces together.", "The slab is bare and stoichiometric. A learned potential (PET-OMat) chose its cut and starting positions, from which r²SCAN relaxed it. A reconstruction may have been missed, and no other thickness was tried."], "values": {"surface_energy_J_per_m2": 2.57, "work_function_eV": 4.18, "tensile_surface_stress_averaged_over_directions_N_per_m": 2.1, "outer_atoms_move_out_from_slab_middle_A": {"Mo": -0.1}}, "structure": {"cell": {"a": 3.193, "b": 19.1, "c": 3.067}, "sites": [["Mo", "4c", 0, 0.0704, 0.25], ["Mo", "4c", 0, 0.8, 0.25], ["B", "4c", 0, 0.3835, 0.25], ["B", "4c", 0, 0.4771, 0.25], ["B", "4c", 0, 0.6698, 0.25]], "relaxed_in": "r²SCAN", "starting_structure": "a guess, made by putting other elements into another crystal's structure, and relaxing or resizing it with learned potentials", "slab": {"atoms": 20, "thickness_A": 19.1, "surface_cell": {"a": 3.07, "b": 3.19, "gamma": 90.0}}}, "ground_state": {"method": "r²SCAN", "program": "dft", "energy_above_hull_meV_per_atom": 89, "magnetic_order": "none"}, "run_times": {"this_property": ["The learned potential PET-OMat, first guess at the structure, which DFT may not use (10 atoms): 8 s on 4 vCPUs (Intel Xeon).", "The learned potential PET-OMat, screening and relaxations of candidate slabs, 3 runs (at most 112 atoms): from 29 s (1 face) to 3.4 min (14 faces) on 16 vCPUs (AMD EPYC), summing to 4.9 min.", "r²SCAN relaxation in a fixed cell, 3 runs (cell with vacuum): from 17 s (20 atoms, 144 k-points, 7 steps) to 63 s (50 atoms, 36 k-points, 8 steps) on 16 vCPUs (AMD EPYC), summing to 2.0 min.", "r²SCAN single point, 6 runs: from 14 s (10 atoms, 2,142 k-points) to 48 s (50 atoms, 78 k-points, cell with vacuum) on 16 vCPUs (AMD EPYC), summing to 2.6 min.", "Together these used 2.6 vCPU-hours.", "These runs were for 3 cuts of its faces together."]}}